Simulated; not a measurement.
{"formula": "InN", "space_group": "F-43m", "property": "point defect", "of": {"defect": "P on N's site"}, "method": {"name": "HSE06 supercell at one k-point, with the atoms held where r²SCAN left them after a search in PBEsol, and corrected for its size", "program": "VASP 6.6.1, with our DFT code for the band gap and the permittivities, our DFT code for the step to the valence-band top, and pydefect 0.10.1 for the correction", "known_error": "This sort of defect wasn't checked systematically, but donors' levels deeper than 0.1 eV were 0.3 eV from measured ones on average, and anion vacancies' 0.5 eV; those tests had no host whose gap r²SCAN closes. Any check of this hybrid's levels against measurement, here or in the notes, used r²SCAN's step from the supercell's highest filled level to the valence-band top. None was repeated with the hybrid's own step, which is used here. That step is calculated in our DFT code, and is taken to be the same in VASP."}, "notes": ["Charges from +4 to −2 were calculated, in a supercell of 54 atoms whose images lie 10.6 Å apart. There, at one mean-value k-point, away from Γ, VASP relaxed 23 defect structures with PBEsol, and then, with r²SCAN, the best at each charge that the defect held. A relaxation stops, often at its first step in the second functional, once it is predicted to gain under 4 meV more in the first or 8 meV in the second, and that gain is counted. One that runs out of steps may have up to 50 meV left. The size correction (after Kumagai and Oba) uses a static permittivity of 12.7, from our DFT code's perturbation theory with r²SCAN. That functional gives this crystal next to no gap, so the permittivity is a rough one, from a coarse k-mesh that avoids the points of high symmetry, and with the response to a field in HSE06.", "An electron that might trap itself beside it wasn't sought. Only the nearest neighbours are listed, so longer bonds may be left out."], "caution": "Some of these results are doubtful; see the notes after them.", "structure": {"cell": {"a": 4.999}, "sites": [["In", "4a", 0, 0, 0], ["N", "4c", 0.25, 0.25, 0.25]], "relaxed_in": "r²SCAN", "starting_structure": "a calculated one from the Open Quantum Materials Database"}, "values": {"host_band_gap_eV": 0.47, "stable_charges": [0], "further_charges_may_be_stable": true, "transition_levels": []}, "ground_state": {"method": "r²SCAN", "program": "our DFT code", "energy_above_hull_meV_per_atom": 13, "magnetic_order": "none"}, "notes_on_the_results": {"notes": ["VASP then ran HSE06 on three of the defect's structures and on the perfect cell, with the atoms held. Those are the states that were stable in r²SCAN or might become so, and the hybrid hasn't tested any other charge. The valence-band top is the perfect cell's highest level, moved by HSE06's own step from its k-point to the true top, and the gap of 0.5 eV is HSE06's by our DFT code. The step from the perfect cell's highest filled level to the valence-band top is 0.16 eV, by two HSE06 runs in our DFT code on r²SCAN's structures: the perfect supercell at its one k-point, and the crystal's own cell on a k-mesh. Having only one k-point shifts that level, usually downwards through the exact exchange, and counting the step from it cancels that error.", "A charge of +1 isn't counted, since its last carriers may belong to the host, and stay near the defect only in so small a cell. But it may be a real state of the defect.", "As the Fermi level rises through the gap, the defect's charge seems to go from +1 to 0. (+1/0) isn't settled, and came out 0.11 eV above the valence-band top and 0.36 eV below the conduction-band bottom. No negative state was found to be stable in the gap.", "Counting from the valence-band top, the study from r²SCAN's energies, in the same gap, has no level in the gap.", "At a charge of 0, it has 4 In at 2.41 Å, where N had 4 In at 2.16 Å. At a charge of +1, with one unpaired electron and 50% of the atoms' spin on two N and one P, it has 4 In at 2.42 Å, where N had 4 In at 2.16 Å.", "The remaining notes are on the crystal's structure and ground state.", "The crystal lies 13 meV per atom above another structure of this formula, a measured one (COD 1010169) in space group P6_3mc.", "The ground state's bands, in r²SCAN, touch or overlap only slightly, and that functional can close a real gap."]}, "run_times": {"this_property": ["Our DFT code, r²SCAN single point, 2 runs (2 atoms): 3 s (7×7×7 k-mesh) and 6 s (19×19×19 k-mesh) on 4 vCPUs (AMD EPYC).", "Our DFT code, HSE06 single point (2 atoms, 8×8×8 k-mesh): 4 s on 16 vCPUs (AMD EPYC).", "Our DFT code, HSE06 single point with band energies (2 atoms, 8×8×8 k-mesh, bands at 2 k-points): 9 s on 16 vCPUs (AMD EPYC).", "Our DFT code, r²SCAN single point with band energies (2 atoms, 8×8×8 k-mesh, bands at 4 k-points): 4 s on 4 vCPUs (AMD EPYC).", "Our DFT code, r²SCAN DFPT permittivity and Born charges with their ground state, stopped by an error (2 atoms, 6×6×6 k-mesh): 2 s on 16 vCPUs (AMD EPYC).", "Our DFT code, HSE06 DFPT permittivity and Born charges with their ground state (2 atoms, 6×6×6 k-mesh): 2.7 min on 16 vCPUs (Intel Xeon).", "Our DFT code, r²SCAN DFPT Γ-point phonons with their ground state (2 atoms, 6×6×6 k-mesh): 13 s on 4 vCPUs (AMD EPYC).", "pydefect, finite-size charge corrections, 26 runs: 2 s each on 4 vCPUs (AMD EPYC), summing to 52 s.", "Our DFT code, HSE06 single point of the perfect supercell for the step to the valence-band top (54 atoms, 1 k-point): 28 s on 16 vCPUs (Intel Xeon).", "Our DFT code, HSE06 single point with band edges for the step to the valence-band top (2 atoms, 810 k-points): 15 s on 16 vCPUs (Intel Xeon).", "Its runs, timed or not, include those on the perfect crystal, and the semilocal search for the defect's structures."]}}